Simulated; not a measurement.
{"formula": "TeBr2", "space_group": "P1", "property": "spin–orbit splittings at the band edges", "method": {"name": "r²SCAN with spin–orbit coupling", "program": "dft", "known_error": "In our tests on 11 semiconductors with no atom heavier than tellurium, r²SCAN's split-off energies were typically 5% under the measured ones (in Carrier and Wei, arXiv:cond-mat/0403409), while its gaps are usually too narrow, and its spin splittings have had only one test against measurement (Sakano et al., arXiv:1205.3005)."}, "notes": ["The bands, and so the gap, were made self-consistent with spin–orbit coupling, with no atom moved.", "Coordinates of k are in the reciprocal axes of the conventional cell.", "The remaining notes are on the crystal's structure and ground state.", "The gap of a halide in r²SCAN+rVV10 is typically 25 to 35% too narrow, by our tests.", "With spin–orbit coupling a gap in r²SCAN+rVV10 is usually too narrow, so it needn't be nearer the real one than the gap without."], "caution": "The crystal's structure or ground state is in some doubt; see the notes after the results.", "structure": {"cell": {"a": 4.118, "b": 6.902, "c": 8.139, "alpha": 65.84, "beta": 94.79, "gamma": 74.4}, "sites": [["Te", "1a", 0, 0, 0], ["Te", "1a", 0.2694, 0.3625, 0.8956], ["Br", "1a", -0.0185, 0.2655, 0.6132], ["Br", "1a", 0.3822, 0.3632, 0.2065], ["Br", "1a", 0.6739, 0.7247, 0.7743], ["Br", "1a", 1.1118, 0.8491, 0.3473]], "relaxed_in": "r²SCAN+rVV10", "starting_structure": "a calculated one from the Alexandria database"}, "values": {"r²SCAN_gap_without_the_coupling_eV": 1.53, "r²SCAN_gap_with_the_coupling_eV": 1.2, "valence_top_at": "near k = (0.03, 0.32, 0.44)", "conduction_bottom_at": "near k = (0.03, 0.4, 0.52)", "valence_spin_splitting_meV": 76, "conduction_spin_splitting_meV": 240, "conduction_spin_splitting_coefficient_α_eV_Å": 1.4}, "ground_state": {"method": "r²SCAN+rVV10", "program": "dft", "energy_above_hull_meV_per_atom": 33, "magnetic_order": "none"}, "notes_on_the_results": {"notes": ["Without the coupling, neither edge is a threefold level that lies clear of the other bands, so no split-off energy is given.", "Spins at the valence edge: the band's two branches lie 76 meV apart. The edge lies 0.193 Å⁻¹ from the zone-boundary point k = (0, 0.5, 0.5), where time reversal makes them meet, and 84 meV higher than the band there. That is more than the splitting, so the edge has been moved by something else, and no linear coefficient describes it. Close to that point the band's branches part by 2αk, with α of 0.39 eV Å roughly along [2 −1 0], 0.14 roughly along [0 3 −2], and next to nothing at right angles to both, which doesn't count as the edge's.", "Spins at the conduction edge: the band's two branches lie 238 meV apart. The edge lies 0.147 Å⁻¹ from the zone-boundary point k = (0, 0.5, 0.5), where time reversal makes them meet, and 98 meV lower than the band there. Near that point they part by 2αk, with a linear coefficient α of 1.37 eV Å roughly along [3 −1 1], 0.33 roughly along [0 1 0], and 0.14 at right angles to both. The edge's offset is partly in a direction with less splitting, and parts the levels only as 0.111 Å⁻¹ would at the largest α. The spins keep mostly to one axis, roughly along [2 −1 3]. Their component along it makes up 99% of their squared length, with each direction of k weighted by its splitting squared. But the spin–orbit field that splits the branches keeps less to one axis than the spins do, since they follow it more fully along some axes than along others. The field's share, which is the largest α² over the sum of α² along α's three principal axes, is 94%, and counts as the overall share. Rashba's pattern makes up 39% of the spins' squared length, with the same weights.", "The remaining notes are on the crystal's structure and ground state.", "The crystal's relaxation moved far from the starting structure."]}, "run_times": {"this_property": ["r²SCAN single point, 2 runs (6 atoms): 12 s (60 k-points) and 36 s (240 k-points) on 4 vCPUs (Intel Xeon).", "r²SCAN single point with band energies (6 atoms, 60 k-points, bands at 185 k-points): 13 s on 16 vCPUs (Intel Xeon).", "r²SCAN single point with band energies, 2 runs (6 atoms, 60 k-points): 15 s (bands at 30 k-points) and 16 s (bands at 32 k-points) on 4 vCPUs (Intel Xeon).", "r²SCAN+SOC single point with band energies (6 atoms, 60 k-points, with a search for the band edges over many further k-points): 49 s on 16 vCPUs (Intel Xeon).", "Together these used 22 vCPU-minutes."]}}